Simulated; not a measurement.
{"formula": "Li3Sm2DyTe6", "space_group": "C2/m", "property": "refractive index and optical absorption", "method": {"name": "r²SCAN+rVV10 by independent particles, moved to HSE06's gap, without excitons, local fields, phonons or spin–orbit coupling", "program": "our DFT code", "known_error": "We have no test with 4f electrons held in the core, and in our tests on 54 other crystals with direct gaps over 1.2 eV, it missed the refractive index measured below the gap by 3% on average."}, "notes": ["If p, d or f levels of Te form a band edge, spin–orbit coupling mixes them, which can brighten a weak or forbidden transition, though not one that parity forbids. The 4f electrons of Sm and Dy are held in the core, so every transition from or to them is missing, and the real crystal can absorb light below these onsets.", "The onsets share the error of HSE06's gap. In our tests on six semiconductors with 4f electrons in the core, HSE06's gap was narrower than the measured one, mostly an edge of absorption, by 0.35 eV on average and by up to 0.6.", "Coordinates of k are in the reciprocal axes of the conventional cell.", "The remaining notes are on the crystal's structure and ground state.", "Sm and Dy are calculated as trivalent, with their 4f electrons held in the core, so those moments and levels are left out. Their PAW files are pslibrary's, regenerated with an added f projector that was set by agreement with VASP.", "Sm's empty 4f level may really lie below the conduction band, and narrow the gap.", "Without spin–orbit coupling, a narrow gap in r²SCAN+rVV10 of a compound of Sb, Te, Hg or Tl can be too wide as well as too narrow.", "With spin–orbit coupling a gap in r²SCAN+rVV10 is usually too narrow, so it needn't be nearer the real one than the gap without.", "The ground state's values with spin–orbit coupling are our DFT code's without it, plus the changes that VASP finds in r²SCAN, since our DFT code can't add it with our PAW files that hold 4f electrons in the core."], "caution": "Some of these results are doubtful; see the notes after them.", "structure": {"cell": {"a": 7.558, "b": 13.092, "c": 7.467, "beta": 109.67}, "sites": [["Li", "2a", 0, 0, 0], ["Li", "4g", 0, 0.3328, 0], ["Sm", "4h", 0, 0.1667, 0.5], ["Dy", "2d", 0, 0.5, 0.5], ["Te", "4i", 0.2571, 0, 0.7572], ["Te", "8j", 0.2499, 0.1643, 0.242]], "relaxed_in": "r²SCAN+rVV10", "starting_structure": "a calculated one from the Alexandria database"}, "values": {"refractive_index_at_long_wavelengths": 2.79, "electronic_permittivity": 7.77, "refractive_index_at_589_nm": 3.21, "refractive_index_at_589_nm_by_polarisation": {"perpendicular to the ab plane": 3.04, "along b": 3.3, "along a": 3.3}, "birefringence_at_long_wavelengths": 0.129, "birefringence_at_589_nm": 0.257, "abbe_number": null, "onset_of_direct_absorption_at_1_per_μm_eV": 2.71, "onset_above_band_gap_eV": 1.29, "onset_of_direct_absorption_at_10_per_μm_eV": 2.76, "direct_absorption_at_589_nm_per_μm": 0, "efficiency_of_an_ideal_solar_cell_0.5_μm_thick_by_direct_absorption_percent": 4.4}, "ground_state": {"method": "r²SCAN+rVV10", "program": "our DFT code", "energy_above_hull_meV_per_atom": 1, "magnetic_order_without_4f_moments": "none"}, "notes_on_the_results": {"notes": ["Every transition is moved up by 0.37 eV, which makes the least direct gap 2.14 eV, as in HSE06. The band gap in HSE06 is 1.42 eV, and without phonons nothing is absorbed between the two.", "The transition across r²SCAN+rVV10's least direct gap, at the zone-boundary point k = (0.5, 0.5, −0.5), is forbidden or nearly so: its Kane energy 2|p|²/m is under 0.01 eV. The first transition at that point whose mean Kane energy is 1 eV or more lies 0.64 eV higher.", "Direct absorption that is under 1 per μm, but can still matter in a thick piece, begins at the least direct gap of 2.14 eV.", "The polarisations' onsets lie close together: their spread, from where one reaches 1 per μm to where all do, is 0.01 eV.", "Up to 9 eV, the mean ε₂, smoothed by 0.1 eV, has peaks of 17 at 3.0 eV and 13 at 5.6 eV.", "The mean index rises by 0.6307 from 656 to 486 nm, for an Abbe number of 3.5, which doesn't count, since the crystal absorbs at or near those wavelengths.", "Sunlight (AM1.5G) offers 32.1 mA/cm² above the band gap of 1.42 eV, of which a film 500 nm thick on a mirror, with no reflection at its front, absorbs 4.5 by direct transitions. With only the radiative loss of a perfect absorber with that gap, a film's efficiency would be 4.4%. With so indirect a gap a real film also absorbs with a phonon's help, as silicon does, and could be far more efficient.", "Spin–orbit coupling, which is left out, narrows the least direct gap by an estimated 0.10 eV, and may move the onsets by as much. The absorption at 589 nm could then be much stronger.", "The remaining notes are on the crystal's structure and ground state.", "The ground state's band edges weren't searched for again with spin–orbit coupling, so its gap with that may be too wide."]}, "run_times": {"this_property": ["Our DFT code, HSE06 single point with band energies (12 atoms, 40 k-points, bands at 2 k-points): 2.2 min on 16 vCPUs (Intel Xeon).", "Our DFT code, r²SCAN+rVV10 single point with independent-particle optics (12 atoms, 60 k-points, 146 bands, k·p interpolation between the k-points): 71 s on 4 vCPUs (AMD EPYC).", "Our DFT code, r²SCAN+rVV10 single point with independent-particle optics (12 atoms, 60 k-points, 1 k-point for the optics, 38 empty bands): 22 s on 4 vCPUs (AMD EPYC).", "Together these used 41 vCPU-minutes."]}}